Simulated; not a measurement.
{"formula": "TbPO4", "space_group": "I4_1/amd", "property": "relaxed structure and ground state", "method": {"name": "r²SCAN+D4", "program": "our DFT code", "in_general": "The crystal is relaxed with density functional theory in our DFT code, a plane-wave PAW code, using r²SCAN+D4, with spin. That is r²SCAN, a meta-GGA functional, with the D4 correction for dispersion forces. DFT starts from a learned potential's guess (PET-MAD or PET-OMat) where that lies near the starting structure, and from the starting structure too where the guess goes far. A few collinear magnetic orders are tried wherever a moment survives, and the relaxation keeps the starting symmetry unless such an order lowers it. All this is at 0 K, for perfectly ordered crystals, without zero-point energy, spin–orbit coupling or a Hubbard U. D4 adds an attraction between pairs of atoms, whose strength goes by their elements, their numbers of neighbours and their estimated charges, and a term for triples. For many elements the pairs' strength can change abruptly with the number of neighbours, which put steps of up to 40 meV per atom in the energies of their measured crystals as we scaled the cells. Such steps turned up with Be, Na, Mg, K, Ca, Cr, Mn, Fe, Co, Ni, Rb, Sr, Tc, Ru, Pd, In, Sn, Cs, Ba, Eu, Re, Os, Tl and Pb, though seldom with some of them. Smaller ones, of up to about 7 meV per atom, also turned up with some of the other elements, most often Mo and W.", "caveats": ["Holding 4f in the core leaves false steps in formation energy. Beyond La's own error against measurement, our sesquioxides in plain r²SCAN are bound too weakly by 0.4 eV for each Pr, 0.25 for Nd and 0.1 for Sm, and too strongly by up to 0.1 for Tb to Er and 0.2 for Tm.", "The steps are smaller in alloys. The energy above competing phases mostly cancels these steps. A frozen 4f shell overstates the lanthanides' contraction. In our r²SCAN tests against measured cells, insulators' volumes were typically 2% too large with Pr or Nd and 1 to 2% too small with Dy to Tm, against 0.5% too large with Y, La or Lu.", "Our PAW files hold the 4f electrons of Tb in the core, as those of a trivalent ion, so its 4f moments and levels are left out unless a method treats that shell by name."]}, "notes": ["Tb is calculated as trivalent, with its 4f electrons held in the core, so their moment and levels are left out. Its PAW file is pslibrary's, regenerated by Quantum ESPRESSO 7.5's atomic code with an added f projector that was set by agreement with VASP.", "Holding 4f in the core leaves false steps in formation energy. Beyond La's own error against measurement, our sesquioxides in plain r²SCAN are bound too weakly by 0.4 eV for each Pr, 0.25 for Nd and 0.1 for Sm, and too strongly by up to 0.1 for Tb to Er and 0.2 for Tm. Gd's and Lu's, with 4f in the valence, are 0.15 and 0.2 too weak on that scale. The steps are smaller in alloys. The energy above competing phases mostly cancels these steps. A frozen 4f shell overstates the lanthanides' contraction. In our r²SCAN tests against measured cells, insulators' volumes were typically 2% too large with Pr or Nd and 1 to 2% too small with Dy to Tm, against 0.5% too large with Y, La or Lu."], "structure": {"origin_choice": 2, "cell": {"a": 6.904, "c": 6.035}, "sites": [["Tb", "4a", 0, 0.75, 0.125], ["P", "4b", 0, 0.25, 0.375], ["O", "16h", 0, 0.0753, 0.2164]], "relaxed_in": "r²SCAN+D4", "starting_structure": "a measured one from the Crystallography Open Database", "before_relaxation": {"space_group": "I4_1/amd", "origin_choice": 2, "cell": {"a": 6.931, "c": 6.061}, "sites": [["Tb", "4a", 0, 0.75, 0.125], ["P", "4b", 0, 0.25, 0.375], ["O", "16h", 0, 0.0764, 0.2175]]}}, "values": {"volume_Å3_per_atom": 11.99, "density_g_per_cm3": 5.86, "band_gap_eV": 6.72, "least_direct_gap_eV": 6.89, "magnetic_order_without_4f_moments": "none"}, "measured": ["Measured at an unlisted temperature: a = 6.931 Å and c = 6.061 Å (Ni et al., American Mineralogist 80, 21, 1995; COD 9001655). The relaxed volume is 1.2% smaller. In the measured cell, the relaxed fractional coordinates put every atom within 0.01 Å of its measured place."], "notes_on_the_results": {"notes": ["Relaxed TbPO₄: space group I4_1/amd, 12 atoms in the primitive cell, 11.99 Å³ per atom, 5.86 g/cm³", "Neighbours: Tb has 8 O (4 at 2.31 and 4 at 2.39 Å) [distorted TbO₈ triangular dodecahedron]. P has 4 O at 1.54 Å. O has 1 P at 1.54 Å and 2 Tb at 2.31 and 2.39 Å. The shortest Tb–Tb distance is 3.77 Å.", "Formation energy: −3.363 eV per atom, from hcp Tb (space group P6_3/mmc), black P (space group Cmce; measured enthalpies start from red P or else from white P, which lies higher) and O₂ molecules.", "Magnetism: no moments survive from a start with parallel spins. Tb's 4f moment is left out, since its 4f electrons are held in the core.", "Band gap (r²SCAN+D4): 6.72 eV, indirect, from Γ to a point near k = (0.33, 0.33, 0). The least direct gap is 6.89 eV, at Γ. Here k is in the reciprocal axes of the conventional cell."]}, "run_times": {"this_calculation": ["Our DFT code, r²SCAN+D4 single point, 2 runs (12 atoms): 8 s (256 k-points) and 13 s (4×4×4 k-mesh, spin-polarised) on 4 vCPUs.", "Our DFT code, r²SCAN+D4 relaxation (12 atoms, 4×4×4 k-mesh, 5 steps): 27 s on 4 vCPUs (AMD EPYC).", "Our DFT code, r²SCAN+D4 single point with band energies, 3 runs (12 atoms, 4×4×4 k-mesh): from 5 s (bands at 10 k-points) to 13 s (bands at 61 k-points) on 4 vCPUs (AMD EPYC), summing to 27 s.", "Together these used 5.0 vCPU-minutes."]}}